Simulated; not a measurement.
{"material": "amorphous SiO₂/largely crystalline HfO₂ with an oxide layer of 50% Pr and 50% Zr", "family": "dipole layers between amorphous silica and largely crystalline hafnia", "design": {"dopant": "Zr", "codopant": "Pr", "share": 50}, "added_cations_1e14_per_cm2": {"Pr": 3.63, "Zr": 3.63}, "method": "Learned potentials made this structure. NEP89 quenched the two films, and PET-MAD relaxed them, and then, with every mass set to 25 u, melted the middle of the stack at 5000 K, held it at 3200 K for 4.5 ps, cooled it to 1400 K in 9 ps and then to 100 K, and relaxed it. r²SCAN in our DFT code at 500 eV (PAW, Γ point, dipole correction) then relaxed it for up to 12 steps, towards 0.12 eV/Å. Atoms tagged 0 stayed where the potentials put them, and those tagged 2 moved as one body. The undoped stacks' and crystalline oxides' values were calculated beforehand in our DFT code, with the same PAW files. A threshold shift is the vacuum step of a blank, which is the same stack with a layer of HfO₂, less this stack's. The learned potential is poor for open 4f shells, so it melted La in place of Pr, and only the DFT relaxation tells the two apart. There Pr is trivalent, with its 4f electrons held in the core, so their levels are left out of the gap.", "check_against_measurements": "This method missed its check: for six elements, differences between mean shifts were 0.32 V off, where 0.25 was allowed and predicting no change gives 0.44. That supports a large change's direction, and not its size. The other quantities are unchecked. No measured shift was compared for Pr. No measured shift was compared for Zr.", "limits": "There is no silicon channel, gate metal or fixed charge, and the layer was put at the interface by hand. The potentials have no explicit long-range electrostatics. PET-MAD's energies favour large dipoles more than r²SCAN's do, so it probably exaggerates differences between layers. The slab's free faces can set its gap. The melt's height is fixed by an assumed volume for each oxide, which the added thickness mostly repeats.", "note": "This is one small glass. Its step scatters from glass to glass by 0.6 to 1.2 V, depending on the layer, so only the mean of many is a prediction. A state's shares are as our DFT code divides it among the atoms, and another division would give other shares.", "caution": "Some of these results are doubtful; see the notes after them.", "zero_of_the_shifts": "The blank only adds HfO₂ to HfO₂, which should shift nothing, yet its vacuum step lies 0.26 ± 0.05 V from that of the stack with no layer, for an unknown cause. So the zero of these shifts is unsure by about that much, and those from the blank were mostly more negative than the measured ones.", "threshold_shift_of_all_cells_V": {"mean": -0.477, "standard_error": 0.066, "cells": 127, "mean_from_the_stack_with_no_layer": -0.214}, "r2SCAN": {"vacuum_step_hafnia_less_silica_eV": -0.941, "slab_gap_eV": 3.797, "highest_filled_state_shares": {"O": 0.95, "Si": 0.0, "Hf": 0.04, "Zr": 0.01, "Pr": 0.0}, "lowest_empty_state_shares": {"O": 0.38, "Si": 0.0, "Hf": 0.3, "Zr": 0.3, "Pr": 0.03}, "threshold_shift_V": -0.428, "largest_force_left_eV_per_angstrom": 0.338, "dopants": {"Pr": {"effective_coordination_number": 4.94, "oxygen_bond_angstrom": 2.409, "share_of_its_oxygens_on_Si": 0.5, "share_of_its_oxygens_on_Hf": 0.64}, "Zr": {"effective_coordination_number": 5.31, "oxygen_bond_angstrom": 2.084, "share_of_its_oxygens_on_Si": 0.21, "share_of_its_oxygens_on_Hf": 0.79}}, "Si_O_Si_bridges": 43, "oxygens_on_one_Si": 10, "O_O_bonds": 0}, "structure_from_the_learned_potentials": {"cell_angstrom": [10.5, 10.5, 29.0], "elements": "O O Si O O O O Si Si O O Si O O O Si O O Si Si Si O O Si O O O Si O O Si Si O O O O O Si Si O O O Si Si O O Si O O Si O O O O O O O O O Si O Si Si O O O O Si Si O O Si Hf O O O Hf Hf O O O Hf O Hf O Hf Hf O O Hf Hf O O O O Hf O O O O Hf Hf O Hf Hf O O O O O O O O O Hf Hf Hf Hf O O O O O Hf O O Hf O O O O Hf O O O Hf Hf O O O Hf O O O O O O O O Zr O O Zr Zr O Pr O O O O Pr Pr O O Zr Pr", "tags": "1000101110101100011011011111001100111011010100010001010111100101000010001122121211112122222221222112121221121122111212221221111111121222112212211111111111111111111111", "positions_angstrom": [[9.681, 2.54, 10.375], [0.514, 7.755, 7.861], [7.578, 5.099, 5.899], [5.448, 2.96, 7.254], [8.158, 9.957, 10.147], [6.96, 9.418, 5.682], [1.034, 5.778, 11.638], [9.282, 3.32, 11.729], [2.727, 0.479, 9.32], [1.35, 4.02, 5.315], [4.299, 2.54, 15.72], [0.034, 3.964, 6.299], [1.351, 1.265, 9.695], [5.699, 8.655, 15.17], [3.249, 5.728, 5.545], [6.077, 6.374, 8.153], [7.47, 6.648, 5.326], [9.888, 6.199, 9.614], [10.212, 1.047, 9.925], [3.808, 7.034, 6.309], [6.405, 2.053, 11.995], [7.874, 2.741, 12.254], [5.039, 7.69, 5.48], [8.764, 9.122, 11.481], [3.538, 5.27, 11.348], [7.538, 7.907, 11.383], [6.31, 1.25, 10.574], [4.032, 3.723, 11.178], [6.71, 7.757, 7.586], [0.316, 5.029, 7.491], [6.73, 10.48, 9.601], [3.539, 8.888, 11.579], [4.504, 6.445, 7.683], [2.979, 3.756, 7.386], [5.441, 3.421, 11.996], [3.287, 10.309, 10.749], [9.92, 7.894, 11.571], [4.164, 3.02, 8.21], [10.006, 6.295, 11.237], [9.52, 1.002, 15.519], [4.05, 3.232, 5.062], [1.996, 5.962, 9.207], [5.555, 2.891, 5.647], [0.452, 0.248, 15.411], [9.461, 0.794, 8.493], [3.743, 1.508, 8.619], [9.966, 0.881, 6.964], [5.739, 9.2, 9.801], [0.534, 10.145, 6.651], [2.902, 4.169, 5.795], [2.411, 9.718, 8.39], [6.038, 6.505, 9.772], [6.595, 4.036, 5.135], [2.93, 4.456, 17.7], [0.008, 2.388, 6.687], [8.392, 9.8, 12.89], [4.948, 8.058, 11.828], [2.598, 7.773, 10.896], [10.479, 2.996, 12.821], [0.559, 6.25, 8.502], [9.084, 4.483, 5.734], [6.129, 7.866, 10.678], [1.488, 8.949, 7.305], [4.474, 3.724, 9.609], [8.576, 0.774, 6.154], [6.12, 1.372, 5.472], [6.996, 5.216, 7.435], [7.029, 0.372, 6.408], [2.356, 6.177, 10.769], [2.605, 8.134, 6.419], [6.599, 0.377, 8.033], [6.583, 7.89, 5.962], [8.964, 2.544, 16.786], [0.047, 7.977, 19.136], [6.444, 5.598, 23.93], [1.525, 0.35, 22.124], [3.433, 0.42, 19.607], [2.636, 9.097, 22.405], [5.345, 5.251, 19.789], [9.302, 3.848, 21.925], [8.423, 4.229, 17.96], [3.973, 7.14, 19.792], [7.886, 9.167, 20.204], [7.094, 4.102, 19.528], [4.001, 2.1, 23.894], [4.18, 7.608, 14.288], [0.049, 0.346, 23.511], [4.055, 0.351, 21.93], [9.25, 2.1, 23.885], [2.639, 2.1, 22.414], [7.886, 5.597, 22.402], [9.248, 5.602, 23.881], [6.445, 9.093, 23.93], [2.565, 7.244, 18.244], [1.192, 2.098, 23.938], [5.3, 0.344, 23.514], [4.052, 3.847, 21.93], [6.846, 5.794, 15.978], [1.634, 1.342, 15.166], [6.771, 3.845, 22.123], [6.11, 7.546, 16.843], [5.299, 7.345, 23.508], [0.449, 9.825, 14.062], [5.3, 3.846, 23.515], [7.887, 2.097, 22.407], [0.503, 2.703, 17.453], [2.812, 5.483, 20.263], [1.522, 3.848, 22.124], [2.666, 2.26, 20.349], [7.941, 7.12, 17.989], [9.299, 7.346, 21.918], [6.772, 0.346, 22.12], [8.122, 5.639, 20.319], [4.761, 5.865, 13.757], [8.766, 5.962, 16.547], [0.047, 3.848, 23.513], [5.348, 1.617, 17.247], [2.636, 5.599, 22.408], [1.191, 5.6, 23.932], [9.303, 0.351, 21.923], [1.941, 4.361, 15.236], [4.05, 7.345, 21.924], [6.444, 2.094, 23.934], [7.329, 0.361, 19.265], [7.687, 2.247, 20.248], [3.328, 9.956, 17.856], [1.545, 9.059, 18.304], [5.389, 0.854, 19.382], [5.667, 3.25, 18.352], [0.33, 6.423, 16.457], [2.233, 7.372, 14.912], [0.047, 7.347, 23.505], [8.927, 1.204, 18.326], [1.518, 7.348, 22.113], [4.002, 9.096, 23.88], [7.886, 9.096, 22.4], [2.361, 2.76, 16.545], [8.757, 7.826, 15.564], [6.77, 7.347, 22.112], [1.193, 9.094, 23.93], [8.842, 7.467, 19.765], [9.251, 9.098, 23.875], [4.0, 5.6, 23.885], [4.342, 6.735, 16.24], [9.129, 4.961, 11.737], [0.652, 9.562, 16.526], [10.277, 10.48, 11.153], [7.029, 2.3, 16.122], [10.236, 6.347, 13.745], [2.405, 6.112, 16.607], [2.96, 8.955, 20.258], [6.656, 10.454, 17.373], [0.13, 7.918, 14.874], [3.815, 3.869, 19.496], [1.236, 0.26, 19.297], [1.715, 0.932, 12.556], [9.325, 4.171, 15.409], [3.189, 9.259, 13.1], [3.43, 1.995, 18.086], [2.956, 2.664, 11.712], [0.128, 2.063, 19.78], [7.366, 10.388, 14.713], [6.056, 1.285, 13.344], [5.375, 7.836, 18.632], [0.297, 4.552, 14.116], [5.749, 4.068, 14.615]]}, "structure_after_r2SCAN": {"cell_angstrom": [10.5, 10.5, 29.0], "elements": "O O Si O O O O Si Si O O Si O O O Si O O Si Si Si O O Si O O O Si O O Si Si O O O O O Si Si O O O Si Si O O Si O O Si O O O O O O O O O Si O Si Si O O O O Si Si O O Si Hf O O O Hf Hf O O O Hf O Hf O Hf Hf O O Hf Hf O O O O Hf O O O O Hf Hf O Hf Hf O O O O O O O O O Hf Hf Hf Hf O O O O O Hf O O Hf O O O O Hf O O O Hf Hf O O O Hf O O O O O O O O Zr O O Zr Zr O Pr O O O O Pr Pr O O Zr Pr", "tags": "1000101110101100011011011111001100111011010100010001010111100101000010001122121211112122222221222112121221121122111212221221111111121222112212211111111111111111111111", "positions_angstrom": [[9.677, 2.882, 10.156], [0.514, 7.755, 7.861], [7.578, 5.099, 5.899], [5.448, 2.96, 7.254], [7.982, 10.079, 10.436], [6.96, 9.418, 5.682], [0.872, 5.884, 11.695], [9.171, 3.447, 11.586], [2.615, 0.568, 9.235], [1.35, 4.02, 5.315], [3.673, 3.149, 15.584], [0.034, 3.964, 6.299], [1.308, 1.498, 9.281], [5.112, 9.049, 15.277], [3.249, 5.728, 5.545], [6.077, 6.374, 8.153], [7.47, 6.648, 5.326], [9.855, 6.144, 9.573], [10.261, 1.37, 9.815], [3.808, 7.034, 6.309], [6.286, 2.132, 11.905], [7.77, 2.787, 11.999], [5.039, 7.69, 5.48], [8.369, 8.986, 11.616], [3.471, 5.386, 11.317], [7.144, 7.904, 11.556], [6.11, 1.37, 10.461], [3.937, 3.831, 11.112], [6.71, 7.757, 7.586], [0.316, 5.029, 7.491], [6.637, 10.558, 9.625], [3.22, 9.052, 11.522], [4.504, 6.445, 7.683], [2.979, 3.756, 7.386], [5.3, 3.502, 12.032], [3.022, 10.469, 10.719], [9.642, 8.017, 11.229], [4.164, 3.02, 8.21], [9.861, 6.402, 11.184], [8.928, 1.478, 15.39], [4.05, 3.232, 5.062], [1.961, 5.988, 9.265], [5.555, 2.891, 5.647], [-0.102, 0.756, 15.356], [9.461, 0.794, 8.493], [3.743, 1.508, 8.619], [9.966, 0.881, 6.964], [5.677, 9.251, 9.712], [0.534, 10.145, 6.651], [2.902, 4.169, 5.795], [2.411, 9.718, 8.39], [5.952, 6.549, 9.767], [6.595, 4.036, 5.135], [2.167, 5.036, 17.696], [0.008, 2.388, 6.687], [8.434, 9.481, 13.136], [4.615, 8.23, 11.662], [2.265, 7.885, 10.956], [10.272, 3.217, 12.784], [0.559, 6.25, 8.502], [9.084, 4.483, 5.734], [5.845, 7.928, 10.64], [1.488, 8.949, 7.305], [4.474, 3.792, 9.58], [8.576, 0.774, 6.154], [6.12, 1.372, 5.472], [6.996, 5.216, 7.435], [7.029, 0.372, 6.408], [2.222, 6.264, 10.837], [2.605, 8.134, 6.419], [6.599, 0.377, 8.033], [6.583, 7.89, 5.962], [8.354, 3.063, 16.639], [-0.645, 8.528, 19.045], [5.775, 6.267, 23.821], [0.856, 1.019, 22.015], [2.759, 1.066, 19.465], [1.967, 9.766, 22.297], [4.695, 5.919, 19.626], [8.633, 4.518, 21.816], [7.833, 4.771, 17.868], [3.277, 7.812, 19.706], [7.218, 9.814, 20.087], [6.466, 4.734, 19.413], [3.333, 2.769, 23.785], [3.505, 8.058, 14.419], [-0.619, 1.016, 23.402], [3.386, 1.02, 21.821], [8.582, 2.769, 23.776], [1.97, 2.769, 22.306], [7.217, 6.267, 22.293], [8.58, 6.272, 23.772], [5.776, 9.762, 23.821], [1.872, 7.88, 18.168], [0.524, 2.767, 23.829], [4.632, 1.014, 23.406], [3.384, 4.516, 21.822], [6.222, 6.225, 15.843], [1.076, 1.862, 15.21], [6.102, 4.515, 22.014], [5.396, 7.883, 16.894], [4.63, 8.014, 23.399], [0.145, 10.328, 14.052], [4.631, 4.515, 23.407], [7.219, 2.766, 22.299], [-0.144, 3.3, 17.374], [2.163, 6.142, 20.179], [0.853, 4.517, 22.016], [1.98, 2.924, 20.227], [7.265, 7.584, 17.893], [8.631, 8.016, 21.81], [6.103, 1.016, 22.012], [7.46, 6.268, 20.224], [3.989, 6.374, 13.741], [8.119, 6.428, 16.454], [-0.622, 4.517, 23.404], [4.759, 2.267, 17.109], [1.967, 6.269, 22.299], [0.523, 6.27, 23.823], [8.635, 1.021, 21.814], [1.301, 4.906, 15.167], [3.381, 8.014, 21.815], [5.776, 2.763, 23.825], [6.683, 1.002, 19.16], [7.059, 2.892, 20.134], [2.591, 10.57, 17.745], [0.83, 9.687, 18.239], [4.744, 1.442, 19.234], [5.036, 3.878, 18.266], [-0.392, 6.923, 16.308], [1.551, 7.937, 14.935], [-0.622, 8.017, 23.396], [8.296, 1.805, 18.228], [0.85, 8.017, 22.004], [3.333, 9.765, 23.772], [7.217, 9.766, 22.291], [1.719, 3.346, 16.488], [8.109, 8.328, 15.476], [6.101, 8.016, 22.004], [0.525, 9.764, 23.821], [8.141, 8.094, 19.669], [8.582, 9.768, 23.767], [3.331, 6.27, 23.777], [3.649, 7.103, 16.302], [8.954, 5.097, 11.718], [-0.108, 10.087, 16.491], [10.398, 11.066, 11.184], [6.404, 2.991, 16.016], [9.769, 6.788, 13.498], [1.613, 6.668, 16.611], [2.282, 9.613, 20.163], [6.094, 11.138, 17.217], [-0.57, 8.435, 14.621], [3.168, 4.516, 19.415], [0.561, 0.886, 19.226], [1.529, 1.221, 12.644], [8.732, 4.661, 15.247], [2.873, 9.529, 13.025], [2.841, 2.614, 17.978], [2.813, 2.825, 11.59], [-0.573, 2.71, 19.693], [6.977, 10.484, 14.828], [6.004, 1.206, 13.163], [4.733, 8.507, 18.612], [-0.262, 4.947, 13.953], [5.164, 4.591, 14.507]]}, "notes_on_the_results": {"known_limit": "Where our DFT code holds a lanthanide's 4f shell in the core, it uses pslibrary's PAW files with an added f projector. That projector was set by agreement with VASP, so a repeat in VASP isn't wholly independent. "}, "run_times": ["melt and quench of 2 cells with the learned potential PET-MAD, 64 runs (166 atoms): 2,256 to 5,454 s each on 4 vCPUs (AMD EPYC, Intel Xeon).", "r²SCAN relaxation in our DFT code, 128 runs (166 atoms): 138 to 1,035 s each on 16 vCPUs (AMD EPYC, Intel Xeon).", "HSE06 single point in our DFT code, 4 runs (166 atoms): 427 to 1,024 s each on 16 vCPUs (AMD EPYC, Intel Xeon)."]}